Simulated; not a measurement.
{"formula": "Fr4OsO4", "space_group": "I4/m", "property": "refractive index and optical absorption", "method": {"name": "r²SCAN+rVV10 by independent particles, moved to HSE06's gap, without excitons, local fields, phonons or spin–orbit coupling", "program": "dft", "known_error": "We have no test on magnets, and in our tests on 54 other crystals with direct gaps over 1.2 eV, it missed the refractive index measured below the gap by 3% on average."}, "notes": ["Spin–orbit coupling, which is left out, may change the gap and this spectrum.", "The onsets share the error of HSE06's gap. In our one test on a magnet of a 4d or 5d metal HSE06's gap was about 2 eV wider than the measured one, and in 44 magnetic insulators of 3d metals it missed by 0.7 eV on average.", "The remaining notes are on the crystal's structure and ground state.", "Nearly all the compounds of Fr from which the hull is built are copies of like elements' compounds, so a missing competing phase is likelier than usual.", "Without a U, the gap in r²SCAN+rVV10 of a compound with moments on an open d shell can be several times too narrow.", "With spin–orbit coupling a gap in r²SCAN+rVV10 is usually too narrow, so it needn't be nearer the real one than the gap without.", "The magnetic orders were compared without spin–orbit coupling, which is strong on Os, and can change which is lowest.", "r²SCAN+rVV10 can choose the wrong magnetic order, or give one to a crystal that really has none."], "caution": "Some of these results are doubtful; see the notes after them.", "values": {"refractive_index_at_long_wavelengths": 2.03, "electronic_permittivity": 4.12, "refractive_index_at_589_nm": 2.11, "refractive_index_at_589_nm_by_polarisation": {"across c": 2.15, "along c": 2.04}, "birefringence_at_long_wavelengths": 0.119, "birefringence_at_589_nm": 0.109, "abbe_number": null, "onset_of_direct_absorption_at_1_per_μm_eV": 2.83, "onset_above_band_gap_eV": 0.67, "onset_of_direct_absorption_at_10_per_μm_eV": 2.88, "direct_absorption_at_589_nm_per_μm": 0, "efficiency_of_an_ideal_solar_cell_0.5_μm_thick_by_direct_absorption_percent": 3.3}, "structure": {"cell": {"a": 8.749, "c": 6.001}, "sites": [["Fr", "8h", 0.2025, 0.3958, 0], ["Os", "2a", 0, 0, 0], ["O", "8h", 0.0673, 0.7936, 0]], "relaxed_in": "r²SCAN+rVV10", "starting_structure": "a guess, made by putting other elements into another crystal's structure, with its cell estimated from like compounds, by learned potentials and a fit to DFT's volumes"}, "ground_state": {"method": "r²SCAN+rVV10", "program": "dft", "energy_above_hull_meV_per_atom": 0, "magnetic_order": "antiferromagnetic"}, "notes_on_the_results": {"notes": ["Every transition is moved up by 1.17 eV, which makes the least direct gap 2.17 eV, as in HSE06. That is also its band gap, to within 0.02 eV.", "The transition across r²SCAN+rVV10's least direct gap is forbidden or nearly so: its Kane energy 2|p|²/m is under 0.01 eV. The first transition at that point whose mean Kane energy is 1 eV or more lies 2.78 eV higher.", "Direct absorption that is under 1 per μm, but can still matter in a thick piece, begins at the least direct gap of 2.17 eV.", "The polarisations' onsets lie close together: their spread, from where one reaches 1 per μm to where all do, is 0.08 eV.", "Up to 9 eV, the mean ε₂, smoothed by 0.1 eV, has 5 peaks, of which the lowest in energy and the most prominent are 0.92 at 2.9 eV, 3.7 at 4.6 eV, 7.5 at 5.0 eV and 4.2 at 5.8 eV.", "The mean index rises by 0.0858 from 656 to 486 nm, for an Abbe number of 13.0, which doesn't count, since the crystal absorbs at or near those wavelengths.", "Sunlight (AM1.5G) offers 11.4 mA/cm² above the band gap of 2.16 eV, of which a film 500 nm thick on a mirror, with no reflection at its front, absorbs 2.0. With only the radiative loss of a perfect absorber with that gap, a film's efficiency would be 3.3%. That is as uncertain as the absorption near the edge.", "The shift exceeds the gap that it corrects, so the strength of the absorption near the edge is uncertain. Where that absorption is strong, the index is uncertain too, even at long wavelengths. In a magnet one shift for all transitions is crude, and those within an ion's own shell, which colour many such crystals, are missing. If p, d or f levels of Os form a band edge, spin–orbit coupling mixes them, which can brighten a weak or forbidden transition, though not one that parity forbids.", "The order of its spins splits polarisations that the given structure makes alike, so the spread of the onsets is unsure, and the birefringence may owe something to that order."]}, "run_times": {"this_property": ["HSE06 single point with band energies (18 atoms, 12 k-points, bands at 4 k-points, spin-polarised): 28 s on 32 vCPUs (Intel Xeon).", "r²SCAN+rVV10 single point with independent-particle optics, 2 runs (18 atoms, 108 k-points, spin-polarised): 76 s (1 k-point for the optics, 38 empty bands) and 38 min (94 empty bands, k·p interpolation between the k-points) on 16 vCPUs.", "Together these used 11 vCPU-hours."]}}